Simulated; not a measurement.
{"formula": "Tl2InNpO6", "space_group": "Fm-3m", "property": "relaxed structure and formation energy", "method": {"name": "r²SCAN", "program": "dft", "known_error": "On compounds of Pa to Cm in our tests, with or without rVV10, it missed over 50 measured formation enthalpies by 0.07 to 0.08 eV per atom and 147 volumes by 2.2% on average."}, "notes": ["A learned potential took the relaxation's first steps, and DFT finished it. No distortion of lower symmetry was looked for, except any that an order of spins or orbitals brings, so the crystal may be unstable against one.", "The values with spin–orbit coupling rest on a further run, with no atom moved. All the others leave it out. With Pa to Cm we haven't tested the coupling's effect on the formation energy against measurement, and it can differ much between functionals and between programs.", "The hull is built from a list of measured and predicted phases of these elements, in the same method. Most of those were relaxed by a learned potential and then loosely by DFT, which in a few left the potential's cell as it was.", "In our tests the cohesive energies of Th to Cm missed by up to 1 eV per atom.", "Without spin–orbit coupling, which lowers free atoms of Tl, Pb, Bi and Po, the cohesive energy is too high.", "The formation energy is relative to hcp Tl, tetragonal In, α-Np and O₂ molecules.", "Our list of phases has no other structure of this formula, so none was compared.", "Neptunium has no stable isotope, so this crystal is radioactive."], "caution": "Some of these results are doubtful; see the notes after them.", "structure": {"cell": {"a": 8.436}, "sites": [["Tl", "8c", 0.25, 0.25, 0.25], ["In", "4a", 0, 0, 0], ["Np", "4b", 0.5, 0.5, 0.5], ["O", "24e", 0.2598, 0, 0]], "relaxed_in": "r²SCAN", "before_relaxation": {"source": "a calculated one from the Alexandria database", "space_group": "Fm-3m", "cell": {"a": 8.538}, "sites": [["Tl", "8c", 0.25, 0.25, 0.25], ["In", "4a", 0, 0, 0], ["Np", "4b", 0.5, 0.5, 0.5], ["O", "24e", 0.2606, 0, 0]]}}, "values": {"formation_energy_eV_per_atom": -1.877, "energy_above_hull_meV_per_atom": 112, "cohesive_energy_eV_per_atom": 4.67, "band_gap_eV": 0.0, "states_at_fermi_level_per_eV_per_atom": 0.16, "unenhanced_sommerfeld_coefficient_mJ_per_K2_per_mol_of_atoms": 0.37, "density_g_per_cm3": 9.48, "volume_Å3_per_atom": 15.01, "magnetic_order": "none", "formation_energy_with_spin_orbit_eV_per_atom": -1.878, "band_gap_with_spin_orbit_eV": 0.0, "states_at_fermi_level_with_spin_orbit_per_eV_per_atom": 0.31, "dimensions_of_bonding": 3, "is_polar": false, "nearest_neighbours_Å": {"Np–O": 2.03, "In–O": 2.19, "Tl–O": 2.98}, "neighbours": {"Tl": "12 O at 2.98 Å [TlO₁₂ cuboctahedron]", "In": "6 O at 2.19 Å [InO₆ octahedron]", "Np": "6 O at 2.03 Å [NpO₆ octahedron]", "O": "1 Np at 2.03 Å, 1 In at 2.19 Å and 4 Tl at 2.98 Å"}, "shortest_distances_of_other_pairs_Å": {"Tl–In": 3.65, "Tl–Np": 3.65}, "lowest_mixture_of_other_formulas": [{"formula": "Tl2NpO4", "space_group": "I4/mmm", "share_of_atoms": 0.35, "formation_energy_eV_per_atom": -2.129, "structure_is_by_analogy": true}, {"formula": "Tl2Np2O7", "space_group": "Imma", "share_of_atoms": 0.275, "formation_energy_eV_per_atom": -2.484, "structure_is_by_analogy": true}, {"formula": "In2O3", "space_group": "Ia-3", "share_of_atoms": 0.25, "formation_energy_eV_per_atom": -1.851, "structure_is_from": "the Materials Project"}, {"formula": "Tl2O3", "space_group": "Ia-3", "share_of_atoms": 0.125, "formation_energy_eV_per_atom": -0.783, "structure_is_from": "the Materials Project"}], "energy_above_that_mixture_meV_per_atom": 112}, "notes_on_the_results": {"notes": ["The states at the Fermi level are averaged over about 0.1 eV. Its bands overlap so little that this average may be what gives it most of them, so they and the Sommerfeld coefficient are only rough.", "Through its 12 O, Tl shares faces with 6 Tl, 4 In and 4 Np, and corners with 12 Tl. Through its 6 O, In shares faces with 8 Tl, and corners with 6 Np. Through its 6 O, Np shares faces with 8 Tl, and corners with 6 In.", "No lower state came from starting with parallel or opposed spins. The first, coarse run had moments, which died in the relaxation.", "Any gap is under 0.05 eV, as the valence and conduction bands touch or nearly do. They are at most 0.04 eV apart.", "With spin–orbit coupling any gap is at most 0.01 eV.", "Its bands, in r²SCAN, touch or overlap only slightly, and that functional can close a real gap."]}, "run_times": {"relaxation_and_ground_state": ["The learned potential PET-OMat, first guess at the structure, which DFT may not use (10 atoms): 11 s on 4 vCPUs (AMD EPYC).", "r²SCAN single point, 10 runs: from 4 s (10 atoms, 128 k-points, light settings) to 34 s (20 atoms, 64 k-points, spin-polarised, light settings) on 4 vCPUs (Intel Xeon), summing to 2.6 min.", "r²SCAN single point, 2 runs (20 atoms, 64 k-points, spin-polarised, light settings): 25 to 37 s each on 16 vCPUs (Intel Xeon).", "r²SCAN relaxation, 2 runs (10 atoms, 7×7×7 k-mesh, spin-polarised, 5 steps): 22 to 58 s each on 16 vCPUs (Intel Xeon).", "r²SCAN single point with band energies, 3 runs (10 atoms, 7×7×7 k-mesh): from 6 s (bands at 11 k-points) to 15 s (bands at 69 k-points) on 4 vCPUs (Intel Xeon), summing to 29 s.", "r²SCAN single point with band energies (10 atoms, 7×7×7 k-mesh, bands at 178 k-points): 11 s on 16 vCPUs (Intel Xeon).", "r²SCAN single point with density of states (10 atoms, 5×5×5 k-mesh, 10×10×10 k-mesh for the density of states): 8 s on 4 vCPUs (Intel Xeon).", "r²SCAN+SOC single point with density of states (10 atoms, 5×5×5 k-mesh, 10×10×10 k-mesh for the density of states): 32 s on 16 vCPUs (Intel Xeon).", "r²SCAN+SOC single point with band energies (10 atoms, 5×5×5 k-mesh, bands at 9 k-points): 35 s on 4 vCPUs (Intel Xeon).", "Together these used 65 vCPU-minutes."]}}